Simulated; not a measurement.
{"fragment": "Ti(CH3CH(CH3)O)2", "formula": "TiC6H14O2", "face": "Ti₅Si₃(0001)", "about": "Part of a network of reactions for the thermal atomic layer deposition of Ti5Si3 on itself. The slab was cut from the crystal at rev-vdW-DF2's lattice (a = 7.444, c = 5.105 Å), and is 7.7 Å thick, with its lowest 53% of atoms held and Si and Ti outermost. In rev-vdW-DF2 it had the lowest surface energy of 13 endings of 3 low-index faces that aren't polar, each in its smallest cell, at chemical potentials midway between those of the film's equilibria with its two neighbouring solids. It's a magnet in rev-vdW-DF2, with up to 0.3 μB on an atom, and the learned potentials that proposed its structures take no spin. In rev-vdW-DF2's tests of this slab with Cl, CO and an adatom, a finer k-mesh than the energies' moved an energy of adsorption by up to 0.005 eV (0.2%), and more held layers by 0.08 eV (3.8%), where the percentages are of those energies' mean size. The moments lie in the slab's held underside, and the calculated crystal has none. They vary by a few μB a cell with the method and the k-mesh, at little cost in energy. r²SCAN+rVV10 would make the clean slab a stronger magnet, and 10 meV an atom lower than without spin, but that state isn't used.", "method": "Plane-wave PAW DFT. rev-vdW-DF2 made the structures and vibrations, from starts that learned potentials proposed, and r²SCAN+rVV10, optB88-vdW and RPBE are single points on those structures. optB88-vdW is close kin to rev-vdW-DF2, so their agreement shows little, and RPBE has no dispersion, so it binds large fragments too weakly. A star marks what is adsorbed. Each fragment is alone in its cell on a clean face, where a film that grows is crowded and rough. Energies are electronic, with no zero-point energy unless they say so. The slab is Ti54Si36, with its lowest 48 atoms held, in a cell of 1.44 nm² by 25 Å, with a dipole correction. Its k-mesh is 2×2 shifted for structures and 3×3 shifted for energies, which are extrapolated from a Gaussian smearing of 0.2 eV. Each energy had a search for lower electronic states. rev-vdW-DF2's also tested for a magnet, and the other methods have spin only where it found one. Free molecules and solids were relaxed in rev-vdW-DF2 too, in cells and meshes of their own, and each method has one cutoff for them and the slab. Atoms count as bonded within 1.22 times the sum of their covalent radii plus 0.1 Å, and hollows of different stacking aren't told apart. Wavenumbers are with the slab held still, so by the reduced mass the stretch of a bond to one of its atoms is too low, by up to about half where that atom is much the lighter.", "search": "The learned potential PET-MAD relaxed 112 starts, which were made by docking it at random sites. It then tried 96 changes to the lowest. Another learned potential relaxed 144 more starts. DFT relaxed 5 of the proposed structures.", "known_errors": ["Against 9 binding energies of H, O and small molecules on Ru, Rh and Ir, derived from measurements, the mean absolute error was 0.33 eV (29% of the mean size) in rev-vdW-DF2, 0.49 (43%) in r²SCAN+rVV10, 0.33 (29%) in optB88-vdW and 0.29 (25%) in RPBE. In rev-vdW-DF2, all of them were too strong. RPBE's error is mostly that of NH₃ and two alkanes, which it binds too weakly or not at all. In rev-vdW-DF2, 7 differences between them of over 0.2 eV (0.61 on average) were 25% off, and 100% had the right sign. So rev-vdW-DF2 missed our pass mark (0.2 eV and 25%, with differences under 50% off and 85% right in sign). Trends between faces are barely tested. No measured case had a halogen, a precursor or a large ligand, or was on Mo or a compound.", "In all 26 whole reactions that were checked against tabulated enthalpies (of metal halides, carbonyls and RuO₄), all four methods put the way from the gaseous precursor to the film too far uphill, by a mean 1.6 to 1.9 eV a molecule (47% to 57% of the mean size). Their spread doesn't show this error, and how it's shared among the steps is unknown.", "A random 75 early fragments were searched again, about three times as hard and from another seed. In rev-vdW-DF2 that found a state over 0.1 eV lower (3% of a mean formation energy) in 6 of them, by at most 0.8 eV. The larger ones among them had had about 50 to 65 starts on PET-MAD, where later ones have 112."], "formation_energy_eV": {"reaction": "Ti(solid) + 6 CH4(g) + 2 H2O(g) → Ti(CH3CH(CH3)O)2* + 7 H2(g)", "rev-vdW-DF2": -0.42, "r²SCAN+rVV10": -0.17, "optB88-vdW": -0.66, "RPBE": 2.15, "range": "2.81 eV, 331% of their mean size (0.49 eV without RPBE)", "signs": "differ, but only by RPBE's"}, "in_rev-vdW-DF2": {"bonded": "Ti to 3 Si and 3 Ti; O to 1 Ti (×2)", "bonds_to_the_slab_Å": {"Ti1–Si(s)": [2.57, 2.81, 2.87], "Ti1–Ti(s)": [2.61, 2.9, 2.96], "O12–Ti(s)": [2.04], "O23–Ti(s)": [2.03]}, "own_bonds_Å": {"C2–C6": 1.52, "C6–C8": 1.52, "Ti1–O12": 2.0, "C6–O12": 1.45, "C13–C17": 1.52, "C17–C19": 1.52, "Ti1–O23": 2.0, "C17–O23": 1.45}, "bader_charge_e": -0.01, "bader_charges_e": {"Ti1": 1.33, "C2": 0.0, "C6": 0.46, "C8": 0.03, "O12": -1.16, "C13": -0.0, "C17": 0.46, "C19": 0.02, "O23": -1.16}, "work_function_eV": {"clean": 4.54, "with_it": 3.61}, "d_band_centre_of_the_bonded_atoms_when_clean_eV": 1.04, "moment_of_the_cell_μB": {"clean": 2.07, "with_it": 1.9}, "largest_move_of_a_slab_atom_Å": 0.29, "wavenumbers_cm-1": "45 50 52 61 73 98 127 139 142 166 200 210 225 232 250 273 278 296 325 392 399 474 500 517 521 809 814 894 901 902 908 915 916 1080 1083 1122 1123 1149 1151 1300 1303 1315 1317 1341 1343 1358 1361 1420 1426 1427 1431 1438 1442 1450 1455 2815 2889 2893 2925 2935 2937 2972 2993 3005 3007 3009 3011 3013 3016", "poses_and_their_eV_above_it_on_the_structures_mesh": [["Ti to 3 Si and 3 Ti; O to 1 Ti (×2)", 0.0], ["Ti to 3 Si and 3 Ti; O to 1 Ti (×2)", 0.02], ["Ti to 3 Si and 3 Ti; O to 1 Ti (×2)", 0.06]], "structure_Å": "Ti1 0.00 0.00 1.34; C2 -0.06 2.29 3.80; H3 0.81 2.41 3.12; H4 -0.03 3.10 4.54; H5 0.03 1.34 4.34; C6 -1.36 2.34 3.01; H7 -1.43 3.33 2.50; C8 -2.59 2.13 3.87; H9 -3.50 2.17 3.25; H10 -2.55 1.15 4.37; H11 -2.66 2.92 4.64; O12 -1.36 1.34 1.97; C13 1.37 -1.31 3.89; H14 2.07 -1.67 4.65; H15 1.88 -0.52 3.32; H16 0.49 -0.89 4.40; C17 0.94 -2.45 2.97; H18 1.84 -2.86 2.46; C19 0.21 -3.56 3.71; H20 0.86 -4.00 4.47; H21 -0.69 -3.16 4.20; H22 -0.09 -4.35 3.00; O23 0.08 -1.91 1.94; Ti(s) 0.26 0.12 -1.25; Ti(s) -1.88 1.90 0.08; Ti(s) -0.25 -2.59 0.05; Si(s) -1.93 -0.72 -0.19; Si(s) 0.66 2.41 -0.07; Si(s) 2.10 -1.25 -0.05"}, "doubts": ["Some of these results are doubtful; see the notes after them."], "notes_on_the_results": {"doubts": ["It has no spin in r²SCAN+rVV10, which would make the slab a stronger magnet. Its energy includes rev-vdW-DF2's change with spin less the clean slab's, of -0.02 eV.", "It had the program's warning on its electronic state: unconfirmed state."]}, "run_times": ["a search for a fragment's poses with the learned potential PET-MAD (113 atoms): 1,295 s on 16 vCPUs (AMD EPYC).", "relaxations with a learned potential, and not DFT (113 atoms): 43 s on one shared H100.", "rev-vdW-DF2 relaxation of a slab, 6 runs (90 to 113 atoms): 360 to 1,919 s each on 16 vCPUs (AMD EPYC, Intel Xeon).", "rev-vdW-DF2 single point on a slab, with a search for lower electronic states, 4 runs (90 to 113 atoms): 38 to 9,352 s each on 16 vCPUs (AMD EPYC, Intel Xeon).", "r²SCAN+rVV10 single point on a slab, with a search for lower electronic states, 2 runs (90 to 113 atoms): 296 to 334 s each on 16 vCPUs (AMD EPYC, Intel Xeon).", "optB88-vdW single point on a slab, with a search for lower electronic states (90 atoms): 889 s on 16 vCPUs (AMD EPYC).", "RPBE single point on a slab, with a search for lower electronic states (90 atoms): 1,175 s on 16 vCPUs (AMD EPYC).", "rev-vdW-DF2 single point on a slab, with a search for lower electronic states (113 atoms): 1,359 s on 32 vCPUs (AMD EPYC).", "rev-vdW-DF2 force constants of an adsorbate by finite differences in the DFT code, 4 runs (113 atoms): 1,564 to 2,660 s each on 16 vCPUs (AMD EPYC, Intel Xeon).", "optB88-vdW single point on a slab, with a search for lower electronic states (113 atoms): 5,079 s on 32 vCPUs (Intel Xeon).", "RPBE single point on a slab, with a search for lower electronic states (113 atoms): 905 s on 32 vCPUs (AMD EPYC)."]}